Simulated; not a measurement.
{"formula": "Ba2Cu5Zn12", "space_group": "R-3m", "property": "plasma frequency and Fermi velocity", "method": {"name": "r²SCAN", "program": "The DFT code and BoltzTraP2 26.3.1", "known_error": "In our tests on 28 metals, its plasma frequencies missed the measured ones by 13% in the median and were mostly too high, most of all in the magnets Fe and FeSn, at 1.7 and 2.6 times the measured."}, "notes": ["BoltzTraP2 interpolated the bands from 1353 irreducible k-points. The sums over the Fermi surface are at 300 K, without spin–orbit coupling. The plasma frequency is Drude's, unscreened. All electrons are taken to have one mean free path λ, which isn't calculated. Correlations that make electrons heavier are left out."], "values": {"plasma_frequency_eV": 3.82, "rms_fermi_velocity_1e5_m_per_s": 5.42, "resistivity_times_mean_free_path_1e-16_ohm_m2": 20.3, "lowest_plasma_frequency_eV": 3.44, "highest_plasma_frequency_eV": 4.47, "resistivity_times_mean_free_path_along_best_axis_1e-16_ohm_m2": 15.6, "resistivity_times_mean_free_path_along_worst_axis_1e-16_ohm_m2": 24.0}, "structure": {"cell": {"a": 9.201, "c": 12.818}, "sites": [["Ba", "6c", 0, 0, 0.3638], ["Cu", "6c", 0, 0, 0.0999], ["Cu", "9d", 0.5, 0, 0.5], ["Zn", "18f", 0.2785, 0, 0], ["Zn", "18h", 0.1458, 0.8542, 0.1846]], "relaxed_in": "r²SCAN", "starting_structure": "a calculated one from the Alexandria database"}, "ground_state": {"method": "r²SCAN", "program": "dft", "energy_above_hull_meV_per_atom": 64, "magnetic_order": "none"}, "notes_on_the_results": {"notes": ["The plasma frequency is 3.44 eV in the ab plane and 4.47 along c, with a root mean square of 3.82. On their own k-mesh, these sums have 0.31 states per eV and atom at the Fermi level.", "The resistivity times λ is 24.0 × 10⁻¹⁶ Ω m² in the ab plane and 15.6 along c, with a harmonic mean of 20.3."]}, "run_times": {"this_property": ["r²SCAN single point with band energies, 10 runs (19 atoms, 175 k-points): from 16 s (bands at 35 k-points) to 3.7 min (bands at 677 k-points) on 16 vCPUs, summing to 14 min.", "BoltzTraP2, band interpolation and Boltzmann transport, 5 runs (19 atoms, 6 bands): from 3 s (35 irreducible k-points) to 15 s (1,353 irreducible k-points) on 4 vCPUs (AMD EPYC), summing to 34 s.", "Together these used 3.8 vCPU-hours."]}}